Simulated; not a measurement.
{"reaction": "ZrCp(NMe2)3 → Zr(NMe2)3 + Cp", "what": "Loss of Cp from (cyclopentadienyl)tris(dimethylamido)zirconium as a radical, in the gas", "ligands": {"Cp": "cyclopentadienyl", "NMe2": "dimethylamido"}, "about": "Each species is calculated as one uncharged molecule in vacuum, in its lowest form found, whatever its form in a real solid, liquid or vapour. Molecules are chosen to fill series, and some have never been made.", "series": ["Loss of Cp from MCp(NMe2)3 as a radical, in the gas", "Loss of X from Zr(NMe2)3X as a radical, in the gas"], "method": {"program": "The DFT code, in Gaussian basis sets, with all electrons and scalar relativity (X2C).", "structures": "Shapes, conformers and spins were searched with the learned potential OrbMol-v2. The lowest few of each spin were then relaxed in PBE0-D3(BJ), which also gave the harmonic vibrations. That used x2c-TZVPPall on C and H, and the energies' basis on other atoms.", "energies": "Single points on those structures, each with a search for lower electronic states, in x2c-TZVPPall (quadruple zeta from K on) with added diffuse functions, and with no counterpoise correction. Open shells are unrestricted, and so is a singlet where that lowers it. Each species has the spin that is lowest in ωB97M-V, which is the main method. ωB97M(2) is a double hybrid. Its second-order term can fail badly for a partly filled d shell, above all in the first row.", "CCSD(T)": "On restricted Hartree–Fock orbitals, in x2c-TZVPPall, plus MP2's change on going to x2c-QZVPPall with added diffuse functions. Hf to Hg instead have cc-pwCVTZ-PP and cc-pwCVQZ-PP, with core potentials. The valence is correlated, with any shells just under it, and the rest is frozen. It isn't extrapolated to a complete basis.", "thermal_terms": "An ideal gas at 1 bar, of rigid rotors with PBE0-D3(BJ)'s unscaled harmonic vibrations. The entropy of modes under about 100 cm⁻¹ is damped by Grimme's formula. Only one conformer counts, so entropies and free energies of floppy molecules are rough. All the methods share these terms, and the spin–orbit shift.", "charges_and_bond_orders": "Intrinsic charges and spin populations come from the DFT code's own form of intrinsic atomic orbitals, and bond orders are Wiberg–Mayer indices in similar orbitals.", "spin_orbit_coupling": "Its shift is that of self-consistent two-component PBE0, in a triple-zeta basis with spin–orbit core potentials on heavy atoms. A light degenerate radical has its first-order lowering instead, and a free F, Cl or Br atom has its hydride's shift plus that lowering (an atom's from the DFT code's built-in PBE atom)."}, "check_against_measurements": "This reaction counts as unchecked, as the check had too few cases like it. On 30 measured transition metals' bond enthalpies (nearly all to F, Cl or methyl, and none of them to Zr or Hf), ωB97M-V is off by a mean of 18 kJ/mol (4.8%), and passes the marks that were set beforehand.", "check_of_the_search": "Of 139 random reactions that were searched again, with 2.5 times the effort and other random starts, 0 of 263 species and 2 of 32 saddles came out over 4 kJ/mol lower. The largest fall in a barrier was 41 kJ/mol (13%). The reaction enthalpies moved by a mean of 0.1 kJ/mol (0.04%). That leaves out 1 whose repeat hadn't ended.", "products_less_reactants": {"enthalpy_at_298_K_kJ_per_mol": {"ωB97M-V": 412.0, "PBE0-D3(BJ)": 391.7, "r²SCAN-D4": 379.6, "ωB97M(2)": 418.3, "CCSD(T)": 412.0}, "agreement": "The 5 values agree on its sign. They span 39 kJ/mol, or 9% of ωB97M-V's.", "its_parts_kJ_per_mol": {"ωB97M-V electronic energy": 424.9, "spin–orbit shift": -0.1, "PBE0-D3(BJ) zero-point energy": -16.8, "heating to 298 K": 4.0}, "PBE0-D3(BJ)_entropy_at_298_K_J_per_mol_K": 206, "ωB97M-V_Gibbs_energy_at_1_bar_kJ_per_mol": {"298 K": 351, "500 K": 309, "700 K": 269}, "D3(BJ)_dispersion's_part_of_PBE0's_value_kJ_per_mol": 30.9}, "the_broken_bond_in_PBE0-D3(BJ)": {"ligand": "Cp", "binds": "by 5 of its 5 possible donor atoms", "distances_Å": {"Zr–C": [2.529, 2.553, 2.557, 2.573, 2.578]}, "sum_of_those_bonds'_orders": 1.01, "ligand's_intrinsic_charge_e": -0.39, "ligand's_Bader_charge_e": -0.57, "electronic_energy_to_part_the_unrelaxed_fragments_kJ_per_mol": 467, "their_relaxation_afterwards_kJ_per_mol": {"the rest": -47, "the ligand": -15}}, "ceilings_on_the_rate": {"method": "A rough ceiling, as no path was searched: the equilibrium constant, times the rate at which the two products would rejoin if every collision of hard spheres 5 Å across did so, and at most kT/h. A barrier to rejoining, a change of spin or the need to line up makes the real rate lower, perhaps by powers of ten. It's the forward rate alone, in the high-pressure limit, so a small molecule at a reactor's pressure can be far slower, and a surface far faster. The rates aren't checked against measurements, and an error of 10 kJ/mol changes one 8-fold at 300 °C. The methods share their entropies, whose error can be tenfold too, and isn't in the spread.", "200 °C": {"log10_of_the_rate_per_s": {"PBE0-D3(BJ)": -22.8, "r²SCAN-D4": -21.4, "ωB97M(2)": -25.7}, "spread_across_methods_in_powers_of_ten": 4.3, "in_ωB97M-V": {"set_by": "the products' parting", "ΔH_kJ_per_mol": 411, "log10_of_the_prefactor_of_exp(−ΔH/RT)_per_s": 20.4}}, "300 °C": {"log10_of_the_rate_per_s": {"PBE0-D3(BJ)": -15.3, "r²SCAN-D4": -14.2, "ωB97M(2)": -17.7}, "spread_across_methods_in_powers_of_ten": 3.5, "in_ωB97M-V": {"set_by": "the products' parting", "ΔH_kJ_per_mol": 410, "log10_of_the_prefactor_of_exp(−ΔH/RT)_per_s": 20.3}}, "400 °C": {"log10_of_the_rate_per_s": {"PBE0-D3(BJ)": -10.0, "r²SCAN-D4": -9.1, "ωB97M(2)": -12.1}, "spread_across_methods_in_powers_of_ten": 3.0, "in_ωB97M-V": {"set_by": "the products' parting", "ΔH_kJ_per_mol": 409, "log10_of_the_prefactor_of_exp(−ΔH/RT)_per_s": 20.2}}}, "species": [{"species": "ZrCp(NMe2)3", "name": "(cyclopentadienyl)tris(dimethylamido)zirconium", "formula": "C11H23N3Zr", "spin": "singlet", "starts_relaxed": {"by the learned potential": 32, "by DFT, until clearly higher": 1}, "in_PBE0-D3(BJ)": {"bonds_to_the_centre": [{"ligand": "Cp", "count": 1, "binds": "by 5 of its 5 possible donor atoms", "distances_Å": {"Zr–C": [2.529, 2.553, 2.557, 2.573, 2.578]}, "sum_of_those_bonds'_orders": 1.01, "ligand's_intrinsic_charge_e": -0.39}, {"ligand": "NMe2", "count": 2, "distances_Å": {"Zr–N": 2.054}, "bond_order": 0.97, "relaxed_force_constant_N_per_m": 270, "ligand's_intrinsic_charge_e": -0.31}, {"ligand": "NMe2", "count": 1, "distances_Å": {"Zr–N": 2.066}, "bond_order": 0.9, "relaxed_force_constant_N_per_m": 258, "ligand's_intrinsic_charge_e": -0.36}], "angles_degrees": {"Cp–Zr–N": [110, 116, 117], "N–Zr–N": [103, 105]}, "centre's_charge_e": {"intrinsic": 1.36, "Bader": 2.33}, "dipole_moment_D": 0.27, "highest_filled_level_eV": -5.5, "orbital_gap_eV": 5.17, "zero_point_energy_kJ_per_mol": 861.6, "entropy_at_298_K_J_per_mol_K": 606, "strongest_harmonic_infrared_bands_[cm⁻¹,km/mol]": [[806, 142], [984, 352], [2950, 320], [2960, 352], [2995, 200]], "atoms_Å": "Zr 0.000 0.000 0.000; C -0.798 2.393 0.529; C -0.728 1.720 1.770; C -1.702 0.704 1.772; C -2.362 0.735 0.526; C -1.808 1.787 -0.238; H -0.174 3.217 0.218; H -0.046 1.941 2.578; H -1.893 0.008 2.575; H -3.157 0.077 0.209; H -2.100 2.060 -1.240; C 2.848 -0.035 -0.615; N 1.905 0.752 0.153; C 2.561 1.873 0.765; H 3.324 0.559 -1.409; H 3.650 -0.437 0.022; H 2.356 -0.885 -1.098; H 3.030 2.528 0.015; H 3.363 1.548 1.445; H 1.862 2.474 1.344; C -0.575 -1.759 -2.555; N -0.228 -0.481 -1.996; C -0.159 0.541 -3.007; H -1.562 -1.747 -3.045; H 0.153 -2.077 -3.318; H -0.594 -2.528 -1.781; H 0.575 0.290 -3.788; H -1.126 0.699 -3.513; H 0.148 1.500 -2.578; C 1.182 -2.395 1.651; N 0.077 -1.836 0.917; C -1.110 -2.639 1.051; H 1.436 -3.403 1.291; H 0.957 -2.485 2.725; H 2.070 -1.769 1.550; H -0.957 -3.654 0.656; H -1.427 -2.743 2.101; H -1.947 -2.205 0.496"}}, {"species": "Zr(NMe2)3", "name": "tris(dimethylamido)zirconium", "formula": "C6H18N3Zr", "spin": "doublet", "⟨S²⟩_in_ωB97M-V": 0.752, "starts_relaxed": {"by the learned potential": 32, "by DFT, until clearly higher": 1}, "in_PBE0-D3(BJ)": {"bonds_to_the_centre": [{"ligand": "NMe2", "count": 3, "distances_Å": {"Zr–N": 2.038}, "bond_order": 1.01, "relaxed_force_constant_N_per_m": 280, "ligand's_intrinsic_charge_e": -0.32}], "angles_degrees": {"N–Zr–N": [120]}, "centre's_charge_e": {"intrinsic": 0.97, "Bader": 1.82}, "centre's_intrinsic_spin_population": 1.06, "dipole_moment_D": 0.15, "highest_filled_level_eV": -3.89, "orbital_gap_eV": 3.01, "zero_point_energy_kJ_per_mol": 639.4, "entropy_at_298_K_J_per_mol_K": 526, "strongest_harmonic_infrared_bands_[cm⁻¹,km/mol]": [[549, 135], [982, 383], [1288, 153], [2968, 727], [3006, 228]], "atoms_Å": "Zr 0.000 0.000 0.000; C 1.768 2.464 -0.883; N 0.737 1.900 -0.054; C 0.171 2.877 0.843; H 2.158 1.722 -1.584; H 1.389 3.305 -1.481; H 2.613 2.841 -0.289; H 0.935 3.313 1.503; H -0.584 2.424 1.495; H -0.311 3.705 0.303; C -2.217 -1.719 1.071; N -1.838 -0.353 0.808; C -2.877 0.574 1.168; H -1.401 -2.409 0.830; H -3.095 -2.025 0.484; H -2.457 -1.877 2.132; H -3.108 0.536 2.243; H -2.591 1.600 0.924; H -3.810 0.362 0.627; C 2.380 -1.300 -1.291; N 0.989 -1.499 -0.965; C 0.509 -2.780 -1.409; H 2.557 -1.315 -2.376; H 3.017 -2.074 -0.840; H 2.740 -0.338 -0.911; H -0.555 -2.899 -1.192; H 0.632 -2.901 -2.495; H 1.046 -3.610 -0.926"}}, {"species": "Cp", "name": "cyclopentadienyl radical", "formula": "C5H5", "smiles": "[CH]1C=CC=C1", "spin": "doublet", "⟨S²⟩_in_ωB97M-V": 0.767}], "run_times": ["search over shapes, conformers and spins, with the learned potential OrbMol-v2, 3 runs (10 to 38 atoms): 20 to 230 s each on 4 vCPUs (AMD EPYC, Intel Xeon).", "PBE0-D3(BJ) relaxations and vibrations, in the DFT code, 2 runs (28 to 38 atoms): 262 to 340 s each on 16 vCPUs (AMD EPYC).", "single points in four functionals, with PBE0's charges and bond orders, in the DFT code, 2 runs (28 to 38 atoms): 202 to 215 s each on 16 vCPUs (AMD EPYC).", "PBE0-D3(BJ) relaxations and vibrations, in the DFT code (10 atoms): 28 s on 4 vCPUs (AMD EPYC).", "single points in four functionals, with PBE0's charges and bond orders, in the DFT code (10 atoms): 54 s on 4 vCPUs (AMD EPYC).", "PBE0 single points without and with spin–orbit coupling, in the DFT code (38 atoms): 18 s on 16 vCPUs (AMD EPYC).", "CCSD(T) in a triple-zeta basis, and MP2 in a quadruple-zeta one, in the DFT code, 2 runs (28 to 38 atoms): 106 to 113 s each on one H200.", "PBE0 single points without and with spin–orbit coupling, in the DFT code (28 atoms): 133 s on 8 vCPUs (AMD EPYC).", "PBE0 single points without and with spin–orbit coupling, in the DFT code (10 atoms): 14 s on 4 vCPUs (AMD EPYC).", "CCSD(T) in a triple-zeta basis, and MP2 in a quadruple-zeta one, in the DFT code (10 atoms): 66 s on 8 vCPUs (AMD EPYC).", "PBE0-D3(BJ) single points of the two unrelaxed fragments, in the DFT code (28 atoms): 13 s on 16 vCPUs (AMD EPYC)."]}